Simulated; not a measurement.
{"formula": "MnSbS2Br", "space_group": "C2/m", "property": "Mössbauer parameters", "of": {"nucleus": "121Sb"}, "method": {"name": "r²SCAN+rVV10", "program": "dft", "known_error": "In our tests its isomer shifts missed 16 measured ones by 0.5 mm/s on average, and its quadrupole couplings missed 83 measured ones of various elements, three of them Sb's, by 10% in the median."}, "notes": ["The parameters are for atoms at rest. Velocities are for the γ ray of 37.13 keV. The coupling is eQVzz, for the ground level's tabulated quadrupole moment Q of −543 mb (Stone, IAEA, INDC(NDS)-0833, 2021).", "The hyperfine field rests on the calculated magnetic order, leaves out its orbital and dipolar parts, and isn't given as a value. At Sb in Pd₂MnSb it was 15% too large (Phys. Rev. C 13, OSTI 7362589).", "The isomer shift is against InSb, from the density at the nucleus by a straight line that is fitted to the measured shifts of 16 sites. In our tests that line put InSb itself at +0.47 mm/s, and not at zero. How well it ranks similar crystals hasn't been tested.", "Spin–orbit coupling is left out, which can move the gradients at and beside Sb. In our tests it moved some heavy elements' by next to nothing, and Bi's in Bi₂Se₃ by over half.", "The gradients are those of the magnetic state, whose order, uneven filling of the orbitals or slight distortion can give a site a gradient or an asymmetry that the structure's symmetry forbids.", "The remaining notes are on the crystal's structure and ground state.", "Without a U, the gap in r²SCAN+rVV10 of a compound with moments on an open d shell can be several times too narrow.", "r²SCAN+rVV10 can choose the wrong magnetic order, or give one to a crystal that really has none."], "structure": {"cell": {"a": 12.559, "b": 3.84, "c": 9.47, "beta": 91.63}, "sites": [["Mn", "2a", 0, 0, 0], ["Mn", "2c", 0, 0, 0.5], ["Sb", "4i", 0.2908, 0, 0.1921], ["S", "4i", 0.0728, 0, 0.7571], ["S", "4i", 0.361, 0, 0.9489], ["Br", "4i", 0.3655, 0, 0.5672]], "relaxed_in": "r²SCAN+rVV10", "starting_structure": "a measured one from the Crystallography Open Database"}, "values": {"sites": {"Sb": {"isomer_shift_mm_per_s": -6.45, "quadrupole_coupling_mm_per_s": 9.02, "Vzz_1e21_V_per_m2": -20.6, "asymmetry": 0.12, "Vzz_axis": "at 24° to its shortest bond (to S)", "contact_hyperfine_field_T": null}}}, "ground_state": {"method": "r²SCAN+rVV10", "program": "dft", "energy_above_hull_meV_per_atom": 0, "magnetic_order": "antiferromagnetic"}, "notes_on_the_results": {"notes": ["At Sb the calculation gives a contact hyperfine field of size 0.9 T.", "By Löwdin's projections, Sb's valence shell holds 1.88 s and 2.33 p electrons, of which the p orbital along the axis of Vzz holds 0.88 electrons, and the two across it 0.73 each on average. These counts move charge from anions to cations, so they compare only between sites with like neighbours, and to about 0.03 electron. In our tests an imbalance of under 0.2 electron followed the gradient poorly. In a few test crystals an s electron was worth about −19 mm/s of shift, and a p electron +1."]}, "run_times": {"this_property": ["r²SCAN+rVV10 single point with electric field gradients (20 atoms, 80 k-points, spin-polarised): 33 s on 16 vCPUs (AMD EPYC).", "r²SCAN+rVV10 single point (20 atoms, 80 k-points, spin-polarised): 47 s on 16 vCPUs (AMD EPYC).", "Together these used 21 vCPU-minutes."]}}